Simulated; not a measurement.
{"formula": "Sn2WO5", "space_group": "P2_1/c", "property": "refractive index and optical absorption", "method": {"name": "r²SCAN+rVV10 by independent particles, moved to HSE06's gap, without excitons, local fields, phonons or spin–orbit coupling", "program": "dft", "known_error": "In our tests on 54 crystals with direct gaps over 1.2 eV, it missed the refractive index measured below the gap by 3% on average, while Abbe numbers were about a quarter too high, and absorption near the edge was often only half the measured."}, "notes": ["If p, d or f levels of W form a band edge, spin–orbit coupling mixes them, which can brighten a weak or forbidden transition, though not one that parity forbids.", "The onsets share the error of HSE06's gap. In our tests on 25 oxides of early transition metals to which it gave 2 to 4 eV, HSE06 missed the measured gap, mostly an edge of absorption, by 0.4 eV on average, and was usually too wide.", "Coordinates of k are in the reciprocal axes of the conventional cell.", "The remaining notes are on the crystal's structure and ground state.", "The gap in r²SCAN+rVV10 is typically 20 to 30% too narrow, by our tests."], "structure": {"cell": {"a": 7.943, "b": 13.651, "c": 10.61, "beta": 114.41}, "sites": [["Sn", "4e", 0.059, 0.1501, 0.1083], ["Sn", "4e", 0.1931, 0.0982, 0.7984], ["Sn", "4e", 0.2601, 0.6476, 0.041], ["Sn", "4e", 0.4036, 0.6019, 0.7297], ["W", "4e", 0.2243, 0.168, 0.4626], ["W", "4e", 0.4317, 0.6736, 0.3954], ["O", "4e", 0.0161, 0.2157, 0.4862], ["O", "4e", 0.1479, 0.0587, 0.3755], ["O", "4e", 0.1756, 0.2372, 0.2921], ["O", "4e", 0.2212, 0.7193, 0.4167], ["O", "4e", 0.3082, 0.1134, 0.6507], ["O", "4e", 0.3119, 0.1809, 0.0617], ["O", "4e", 0.3516, 0.5633, 0.3046], ["O", "4e", 0.3741, 0.7419, 0.2206], ["O", "4e", 0.4825, 0.119, 0.9201], ["O", "4e", 0.4856, 0.1773, 0.5161]], "relaxed_in": "r²SCAN+rVV10", "starting_structure": "a calculated one from the Materials Project"}, "values": {"refractive_index_at_long_wavelengths": 2.32, "electronic_permittivity": 5.39, "refractive_index_at_589_nm": 2.49, "refractive_index_at_589_nm_by_polarisation": {"along b": 2.34, "at 12° from a": 2.48, "at 37° from c": 2.63}, "birefringence_at_long_wavelengths": 0.188, "birefringence_at_589_nm": 0.288, "abbe_number": 9.1, "onset_of_direct_absorption_at_1_per_μm_eV": 2.95, "onset_above_band_gap_eV": 0.09, "onset_of_direct_absorption_at_10_per_μm_eV": 3.25, "direct_absorption_at_589_nm_per_μm": 0, "efficiency_of_an_ideal_solar_cell_0.5_μm_thick_by_direct_absorption_percent": 5.1}, "ground_state": {"method": "r²SCAN+rVV10", "program": "dft", "energy_above_hull_meV_per_atom": 29, "magnetic_order": "none"}, "notes_on_the_results": {"notes": ["Every transition is moved up by 0.67 eV, which makes the least direct gap 2.91 eV, as in HSE06. The band gap in HSE06 is 2.86 eV, and without phonons nothing is absorbed between the two.", "The transition across r²SCAN+rVV10's least direct gap, at a point near k = (0.02, 0, 0.11), is forbidden or nearly so: its Kane energy 2|p|²/m is under 0.01 eV. The first transition at that point whose mean Kane energy is 1 eV or more lies 0.64 eV higher.", "The polarisations' onsets lie close together: their spread, from where one reaches 1 per μm to where all do, is 0.08 eV.", "Up to 10 eV, the mean ε₂, smoothed, has peaks of 5.7 at 4.1 eV, 5.7 at 5.5 eV and 5.1 at 6.7 eV.", "Sunlight (AM1.5G) offers 2.6 mA/cm² above the band gap of 2.86 eV, of which a film 500 nm thick on a mirror, with no reflection at its front, absorbs 2.2. With only the radiative loss of a perfect absorber with that gap, a film's efficiency would be 5.1%."]}, "run_times": {"this_property": ["HSE06 single point with band energies (64 atoms, 6 k-points, bands at 4 k-points): 86 s on 32 vCPUs (AMD EPYC).", "r²SCAN+rVV10 single point with independent-particle optics, 2 runs (64 atoms, 20 k-points): 76 s (1 k-point for the optics, 134 empty bands) and 55 min (252 empty bands) on 16 vCPUs (AMD EPYC).", "Together these used 16 vCPU-hours."]}}